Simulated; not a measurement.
{"formula": "LaZnSbO", "space_group": "P4/nmm", "property": "point defect", "of": {"defect": "O on Sb's site"}, "method": {"name": "HSE06 supercell at one k-point, with the atoms held where r²SCAN left them after a search in PBEsol, and corrected for its size", "program": "VASP 6.6.1, with our DFT code for the band gap and the permittivities, and pydefect 0.10.1 for the correction"}, "notes": ["Charges from +1 to −3 were calculated, in a supercell of 48 atoms whose images lie 9.5 Å apart. There, at one mean-value k-point, away from Γ, VASP relaxed 23 defect structures with PBEsol, and then, with r²SCAN, the best at each charge that the defect held. A relaxation stops, often at its first step in the second functional, once it is predicted to gain under 4 meV more in the first or 8 meV in the second, and that gain is counted. One that runs out of steps may have up to 50 meV left. The size correction (after Kumagai and Oba) uses a static permittivity of 24 to 26 by axis, from our DFT code's perturbation theory with r²SCAN. That functional gives this crystal a direct gap of only 0.20 eV, so the permittivity is a rough one, from a coarse k-mesh that avoids the points of high symmetry.", "Only the nearest neighbours are listed, so longer bonds may be left out.", "The remaining notes are on the crystal's structure and ground state.", "With spin–orbit coupling a gap in r²SCAN is usually too narrow, so it needn't be nearer the real one than the gap without."], "caution": "Some of these results are doubtful; see the notes after them.", "values": {"host_band_gap_eV": 0.58, "stable_charges": [1, -1], "further_charges_may_be_stable": true, "transition_levels": [{"charges": "+1/-1", "above_valence_band_eV": 0.16, "below_conduction_band_eV": 0.42}]}, "structure": {"origin_choice": 2, "cell": {"a": 4.228, "c": 9.602}, "sites": [["La", "2c", 0.25, 0.25, 0.3796], ["Zn", "2a", 0.75, 0.25, 0], ["Sb", "2c", 0.25, 0.25, 0.8226], ["O", "2b", 0.75, 0.25, 0.5]], "relaxed_in": "r²SCAN", "starting_structure": "a calculated one from the Materials Project"}, "ground_state": {"method": "r²SCAN", "program": "our DFT code", "energy_above_hull_meV_per_atom": 0, "magnetic_order": "none"}, "notes_on_the_results": {"notes": ["VASP then ran HSE06 on five of the defect's structures and on the perfect cell, with the atoms held. Those are the states that were stable in r²SCAN or might become so, and the hybrid hasn't tested any other charge. The valence-band top is the perfect cell's highest level, moved by r²SCAN's step from its k-point to the true top, and the gap of 0.6 eV is HSE06's by our DFT code. Spin–orbit coupling is left out, and may narrow that gap by up to a few tenths of an eV.", "As the Fermi level rises through the gap, the defect's charge goes from +1 to −1. (+1/−1) lies 0.16 eV above the valence-band top and 0.42 eV below the conduction-band bottom. It takes more than one electron at once (negative U), and there the charge 0 lies 0.15 eV higher by a hydrogen-like estimate.", "Counting from the valence-band top, the study from r²SCAN's energies, in the same gap, has (0/−1) shallow, about 0.012 eV from the valence-band top by a hydrogen-like model.", "At a charge of +1, it has 4 Zn at 2.09 to 2.12 Å, where Sb had 4 Zn at 2.71 Å and 4 La at 3.56 Å (of which 4 La are now 4.15 to 4.19 Å away), and lies 0.9 Å off the site. At a charge of −1, it has 1 Zn at 1.83 Å and 2 La at 2.37 Å, where Sb had 4 Zn at 2.71 Å and 4 La at 3.56 Å (of which 2 La are now 4.02 Å away and 3 Zn are now 3.77 to 4.06 Å away), and lies 1.5 Å off the site, and one Zn atom has moved 2.1 Å towards the defect's site.", "In HSE06 some of the charge is in a band at a charge of 0, so that state is left out.", "A charge of 0 came out stable in r²SCAN, and here its energy is only an estimate, so the level that skips it may be false.", "The remaining notes are on the crystal's structure and ground state.", "In r²SCAN, a gap as narrow as this crystal's is often half the real one, or less."], "on_the_method": {"known_error": "This sort of defect wasn't checked systematically, but donors' levels deeper than 0.1 eV were 0.3 eV from measured ones on average, and anion vacancies' 0.5 eV."}}, "run_times": {"this_property": ["Our DFT code, r²SCAN single point (8 atoms, 64 k-points): 8 s on 4 vCPUs (Intel Xeon).", "Our DFT code, HSE06 single point (8 atoms, 147 k-points): 2.0 min on 16 vCPUs (Intel Xeon).", "Our DFT code, HSE06 single point with band energies, 5 runs (8 atoms, 147 k-points): from 2.5 min (bands at 5 k-points) to 4.9 min (bands at 9 k-points) on 16 vCPUs (Intel Xeon), summing to 19 min.", "Our DFT code, r²SCAN single point with band energies (8 atoms, 147 k-points, bands at 4 k-points): 11 s on 4 vCPUs (Intel Xeon).", "Our DFT code, r²SCAN DFPT permittivity and Born charges with their ground state (8 atoms, 75 k-points): 5.6 min on 4 vCPUs (Intel Xeon).", "Our DFT code, r²SCAN DFPT Γ-point phonons with their ground state (8 atoms, 75 k-points): 6.2 min on 16 vCPUs (Intel Xeon).", "pydefect, finite-size charge corrections, 28 runs: 2 to 3 s each on 4 vCPUs (AMD EPYC), summing to 61 s.", "Its runs, timed or not, include those on the perfect crystal, and the semilocal search for the defect's structures."]}}